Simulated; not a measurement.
{"formula": "Ca2Ag2Al3", "space_group": "C2/m", "property": "orbital make-up of the electronic states", "method": {"name": "r²SCAN, with Löwdin's projections of the states", "program": "our DFT code", "known_error": "In our tests on 61 crystals, our DFT code and VASP agreed within 0.05 eV on a centre and 1 point on a share nine times in ten, but another choice of orbitals often changes a share by 10 to 60% of itself, and typically moves a centre by 0.1 eV, or by 0.3 for an early metal's d and 0.7 for a metal's p."}, "notes": ["Our DFT code projects the states on free atoms' orbitals, made orthogonal by Löwdin's method, and our own script averages over energy, so counts and shares are approximate.", "A shell's centre is the mean energy of the middle 80% of its filled states, over all its element's atoms, and its marks are the means around their 10% and 90% points. Its count includes its share of the bonds, so a formally empty shell has one too.", "Energies are from the Fermi level, and states are counted down to −12 eV, or −17 for Al 3p. A shell may have gaps between its marks, so its centre is a mean and needn't be a level. Weight in a distant band can pull a mark far out, and the centre too.", "Densities of states are of both spins, and are converged to about 5%, except beside narrow peaks and in dips. Those at the Fermi level are averaged over about 0.1 eV, so beside a steep edge they take in its tail.", "The rest of the states lies in shells that aren't named, such as most elements' outer s, or in no orbital, as between the atoms. Most metals' empty p shells aren't projected on, so their neighbours' counts and shares take in part of that weight.", "The empty d shell of Ca is projected on for the shares, and not for the counts.", "The d shell of Ca is wide enough to take in part of the neighbours' states, so its weight at the Fermi level can be too high."], "structure": {"cell": {"a": 10.608, "b": 4.468, "c": 7.054, "beta": 116.69}, "sites": [["Ca", "4i", 0.3487, 0, 0.2257], ["Ag", "4i", 0.368, 0, 0.7743], ["Al", "2a", 0, 0, 0], ["Al", "4i", 0.112, 0, 0.4321]], "relaxed_in": "r²SCAN", "starting_structure": "a calculated one from the Alexandria database"}, "values": {"filled_shells": {"Ag 4d": {"electrons_per_atom": 9.8, "centre_eV": -5.62, "lower_mark_eV": -6.3, "upper_mark_eV": -4.9}, "Al 3p": {"electrons_per_atom": 2.7, "centre_eV": -2.59, "lower_mark_eV": -6.3, "upper_mark_eV": -0.4}}, "states_at_the_fermi_level_per_eV_per_atom": 0.43, "mean_states_per_eV_per_atom_in_ranges_from_the_fermi_level": {"−1.5 to 0 eV": 0.44, "−0.3 to 0 eV": 0.42, "0 to 0.3 eV": 0.44, "0 to 1.5 eV": 0.4}, "shares_at_the_fermi_level_percent": {"Al 3p": 46, "Ca 3d": 30, "Ag 4d": 4, "the rest": 20}, "states_at_the_fermi_level_per_eV_per_atom_of_its_element": {"Ca 3d": 0.45, "Ag 4d": 0.054, "Al 3p": 0.45}}, "ground_state": {"method": "r²SCAN", "program": "our DFT code", "energy_above_hull_meV_per_atom": 50, "magnetic_order": "none"}, "notes_on_the_results": {"notes": ["Within 1.5 eV of the Fermi level the density of states, per eV and atom and averaged over about 0.1 eV, is highest (0.49) at −0.85 eV. Within 1.5 eV of the Fermi level it is lowest (0.35) at +0.90 eV."]}, "run_times": {"this_property": ["Our DFT code, r²SCAN single point with density of states, 2 runs (7 atoms, 10×10×10 k-mesh, 18×18×18 k-mesh for the density of states): 45 to 50 s each on 16 vCPUs (AMD EPYC).", "Of these, the runs added for the analysis of the shells (methods run: r²SCAN) used 12 vCPU-minutes.", "Of these, the runs added for the analysis of the Fermi level (methods run: r²SCAN) used 13 vCPU-minutes.", "A calculation may also rest on runs that weren't added for it."]}}